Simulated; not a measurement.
{"material": "amorphous Ge₃₁Sb₂₇Te₂₅S₁₇", "family": "selector and phase-change alloys", "design": {"base": "Ge", "second": "Sb", "second_percent": 27, "third": "Te", "third_percent": 25, "fourth": "S", "fourth_percent": 17}, "nominal_atomic_percent": {"Ge": 31.0, "S": 17.0, "Sb": 27.0, "Te": 25.0}, "method": "One cell of this glass, which learned potentials quenched from the melt and DFT then relaxed. One cell's values scatter about the glass's. The melts were cooled under a load, which was chosen to bring six trial glasses near their measured densities. So fast a quench leaves more disorder than a real glass has, and the composition may really crystallise or unmix. VASP then calculated the cells in r²SCAN+rVV10 at one k-point, without spin. A cell counts as relaxed if no force is over 0.15 eV/Å. A learned potential proposes how the ions follow a strain or a field, and directions in which it slides are pinned. That can leave one cell's modulus a fifth too high. The moduli are Voigt's averages, an upper bound. Neighbours are counted within 0.4 Å of the sum of their covalent radii but not across four-membered rings, and their means are over the atoms. The mean bond length averages each kind of bond's median. The formation energy is from the elements' crystals and molecules, whose runs had their own cutoff and k-meshes, with no correction. The electrons' responses are plain r²SCAN's. The spectrum is of independent electrons on a finer mesh, with the empty bands raised by HSE06's shift. Tauc's line is fitted where α is 100,000 to 400,000 per cm. The index is at 1550 nm, from that spectrum alone. The index leaves out the defects' absorption, below the Tauc gap or under 0.25 eV in r²SCAN. A nearly gapless cell's index can be a fifth from the others'.", "check_against_measurements": {"summary": "Against measurements on chalcogenide films and glasses, this method's mean error, and its root-mean-square error in a change, were: density 3% low and 4% (32 cases, and 1 with no value); Young's modulus 14% low and 20% (32 cases); index 7% high and 11% (18 cases); dielectric constant κ 4% high and 24% (8 cases, and 2 with no value); Tauc gap 22% low and 29% (27 cases). Over amorphous materials of all sorts, they were 1% high and 2% for 50 bond lengths, and 1% high and 13% for 53 coordination numbers. Between like materials the Tauc gap did no better than predicting no change. There were too few cases to judge dielectric constant κ. No formation energy or thermal conductivity was compared.", "properties": {"density": {"bar": "met", "least_change_taken_as_resolved": "10%"}, "Young's modulus": {"bar": "missed, with an error in a change of 20%, against a bar of 13% and 44% for predicting no change", "least_change_taken_as_resolved": "22%"}, "refractive index": {"bar": "missed, with an error in a change of 11%, against a bar of 3.5% and 22% for predicting no change", "least_change_taken_as_resolved": "13%"}, "mean bond length": {"bar": "missed, with an error in a change of 2.7% among films, against a bar of 2% and 22% for predicting no change", "least_change_taken_as_resolved": "4%"}, "mean coordination number": {"bar": "missed, with an error in a change of 13% (15% among films), against a bar of 10% and 69% for predicting no change", "least_change_taken_as_resolved": "17%"}}, "failed": {"Tauc gap, between like materials": "an error in a change of 29%, against a bar of 9% and 24% for predicting no change"}}, "atoms_in_the_cell": {"Ge": 30, "S": 17, "Sb": 26, "Te": 24}, "density_g_per_cm3": 5.209, "youngs_modulus_gpa": 31.152, "mean_coordination": 2.907, "mean_bond_length_angstrom": 2.631, "formation_energy_ev_per_atom": -0.014, "refractive_index": 4.625, "tauc_gap_ev": 0.435, "bulk_modulus_gpa": 23.143, "shear_modulus_gpa": 12.21, "hse06_gap_between_levels_at_gamma_ev": 0.535, "failures": ["It gave no response to a field. Its ε∞ was very uneven or far too large, as a level in the gap can make it, and is left out."], "structure_from_the_learned_potential": {"cubic_cell_side_angstrom": 14.147, "positions_angstrom": {"Ge": [[11.438, 12.414, 11.024], [7.883, 10.672, 12.284], [6.012, 7.933, 8.451], [8.341, 5.439, 9.779], [2.245, 10.59, 6.833], [8.471, 10.738, 0.602], [5.118, 1.583, 1.159], [0.866, 8.632, 7.663], [5.162, 8.375, 1.003], [3.379, 5.287, 8.795], [6.522, 1.848, 11.68], [14.112, 9.337, 9.847], [10.227, 8.819, 9.672], [7.354, 12.238, 9.268], [11.762, 4.087, 11.431], [0.567, 9.437, 0.148], [13.75, 12.82, 6.56], [3.642, 1.657, 7.753], [3.776, 6.988, 2.484], [12.025, 10.536, 9.433], [4.18, 13.469, 10.403], [4.628, 7.514, 6.332], [13.287, 11.44, 13.906], [3.005, 12.56, 8.222], [9.976, 2.569, 10.527], [1.013, 1.096, 1.547], [2.4, 6.766, 7.119], [0.775, 1.981, 9.194], [9.407, 7.118, 6.844], [7.534, 13.866, 7.186]], "S": [[4.668, 6.704, 9.974], [8.787, 1.819, 12.246], [8.943, 12.296, 11.03], [6.438, 6.83, 14.136], [0.804, 13.27, 8.49], [4.282, 9.776, 13.66], [3.115, 5.264, 1.167], [1.105, 11.74, 5.291], [10.516, 6.61, 8.987], [1.645, 2.332, 7.094], [3.271, 1.441, 9.976], [6.278, 0.22, 9.827], [4.116, 13.863, 6.711], [11.28, 11.106, 12.946], [6.33, 3.431, 0.425], [8.702, 3.327, 8.873], [7.394, 6.121, 7.709]], "Sb": [[10.705, 1.414, 4.495], [10.572, 12.419, 3.696], [9.06, 13.256, 1.414], [1.699, 8.158, 3.729], [11.799, 0.884, 9.571], [6.692, 13.756, 3.19], [3.681, 3.802, 4.803], [3.56, 13.127, 13.223], [4.828, 5.037, 13.512], [11.378, 0.633, 14.039], [13.147, 13.321, 1.67], [11.634, 11.024, 6.839], [8.16, 3.803, 3.209], [2.361, 8.457, 12.63], [6.545, 10.136, 2.388], [5.494, 5.96, 4.244], [9.128, 6.658, 2.105], [14.096, 4.898, 14.112], [10.44, 8.871, 0.546], [13.945, 3.354, 2.42], [2.01, 10.669, 10.808], [3.866, 12.457, 2.097], [5.129, 3.758, 7.322], [11.124, 2.724, 1.916], [9.95, 4.167, 5.411], [13.299, 5.496, 9.68]], "Te": [[13.432, 0.928, 5.051], [0.415, 12.681, 11.984], [13.369, 2.211, 12.382], [10.252, 13.849, 7.5], [8.049, 8.397, 4.018], [1.662, 4.395, 10.612], [7.934, 12.036, 5.148], [8.792, 8.268, 11.782], [1.549, 10.771, 2.196], [12.545, 3.226, 7.963], [11.701, 9.977, 2.849], [6.693, 1.939, 4.834], [6.299, 13.919, 13.503], [2.641, 0.405, 3.463], [11.38, 5.891, 3.679], [5.723, 10.733, 10.783], [12.97, 8.469, 6.112], [11.299, 5.308, 13.688], [13.844, 7.412, 1.632], [13.361, 7.76, 11.76], [2.78, 1.693, 13.675], [4.177, 9.837, 5.204], [8.692, 9.691, 7.723], [1.272, 5.421, 5.198]]}}, "structure_relaxed_by_dft": {"cubic_cell_side_angstrom": 14.184, "positions_angstrom": {"Ge": [[11.363, 12.477, 11.021], [7.879, 10.606, 12.318], [6.043, 7.865, 8.367], [8.34, 5.434, 9.698], [2.322, 10.613, 6.89], [8.446, 10.72, 0.625], [5.26, 1.917, 1.173], [0.897, 8.69, 7.744], [5.094, 8.547, 1.025], [3.375, 5.289, 8.856], [6.575, 1.9, 11.641], [14.154, 9.437, 9.904], [10.306, 8.779, 9.665], [7.378, 12.257, 9.296], [11.847, 4.063, 11.385], [0.572, 9.52, 0.254], [13.834, 12.871, 6.634], [3.675, 1.589, 7.765], [3.749, 7.073, 2.46], [12.039, 10.573, 9.468], [4.172, 13.414, 10.556], [4.59, 7.425, 6.338], [13.296, 11.493, 13.953], [3.144, 12.529, 8.298], [10.04, 2.557, 10.476], [1.027, 1.187, 1.546], [2.351, 6.765, 7.194], [0.863, 1.81, 9.288], [9.526, 7.102, 6.791], [7.564, 13.996, 7.166]], "S": [[4.826, 6.618, 9.964], [8.852, 1.785, 12.196], [8.915, 12.277, 11.119], [6.333, 7.066, 14.045], [0.933, 13.191, 8.606], [4.221, 9.995, 13.741], [3.106, 5.36, 1.116], [1.195, 11.817, 5.374], [10.603, 6.605, 8.998], [1.632, 2.169, 7.139], [3.333, 1.4, 10.012], [6.264, 0.122, 9.889], [4.265, 13.846, 6.756], [11.316, 11.185, 12.952], [6.402, 3.653, 0.108], [8.701, 3.289, 8.852], [7.473, 6.087, 7.571]], "Sb": [[10.757, 1.418, 4.365], [10.727, 12.439, 3.618], [9.154, 13.237, 1.372], [1.665, 8.23, 3.73], [11.892, 0.931, 9.447], [6.757, 13.886, 3.272], [3.51, 3.823, 4.792], [3.71, 13.158, 13.658], [4.764, 5.248, 13.425], [11.402, 0.696, 14.054], [13.097, 13.405, 1.688], [11.679, 11.009, 6.847], [8.087, 3.666, 3.19], [2.33, 8.558, 12.703], [6.579, 10.182, 2.471], [5.45, 5.935, 4.212], [9.014, 6.495, 1.86], [14.14, 5.013, 14.107], [10.432, 8.878, 0.668], [13.98, 3.452, 2.348], [2.019, 10.747, 10.887], [4.018, 12.613, 2.476], [5.021, 3.778, 7.271], [11.153, 2.813, 1.871], [9.956, 4.126, 5.292], [13.399, 5.46, 9.626]], "Te": [[13.524, 0.877, 4.905], [0.599, 12.78, 12.232], [13.449, 2.207, 12.414], [10.285, 13.835, 7.504], [7.828, 8.078, 3.94], [1.689, 4.367, 10.652], [7.871, 12.116, 5.174], [8.911, 8.245, 11.804], [1.499, 10.859, 2.289], [12.619, 3.219, 7.849], [11.026, 9.64, 3.354], [6.711, 1.936, 5.067], [6.409, 14.164, 13.658], [2.585, 0.603, 3.58], [11.274, 5.942, 3.559], [5.776, 10.631, 10.764], [13.043, 8.47, 6.179], [11.321, 5.351, 13.61], [13.796, 7.474, 1.652], [13.496, 7.747, 11.741], [2.877, 1.75, 13.822], [4.143, 9.745, 5.162], [8.822, 9.661, 7.657], [1.148, 5.414, 5.308]]}}, "run_times": ["melt and quench on a learned NEP in LAMMPS, and an anneal on PET-MAD-S 1.6, 6 runs (97 to 103 atoms): 999 to 1,129 s each on 4 vCPUs (AMD EPYC).", "r²SCAN+rVV10 relaxation in VASP, 6 runs (97 to 103 atoms): 668 to 1,727 s each on 16 vCPUs (AMD EPYC, Intel Xeon).", "r²SCAN response to a field in VASP, 2 runs (97 atoms): 1,604 to 2,989 s each on 16 vCPUs (Intel Xeon).", "r²SCAN+rVV10 force constants in VASP, 2 runs (97 atoms): 578 to 644 s each on 16 vCPUs (AMD EPYC).", "r²SCAN+rVV10 elastic constants in VASP, 6 runs (97 to 103 atoms): 843 to 1,766 s each on 16 vCPUs (AMD EPYC, Intel Xeon).", "HSE06 levels in VASP, 4 runs (97 to 103 atoms): 149 to 291 s each on 16 vCPUs (AMD EPYC).", "r²SCAN optical spectrum in VASP, 4 runs (97 to 103 atoms): 569 to 909 s each on 16 vCPUs (AMD EPYC).", "r²SCAN response to a field in VASP, with no result, 2 runs: 64 to 122 s each on 16 vCPUs (AMD EPYC, Intel Xeon)."]}